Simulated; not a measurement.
{"formula": "Fe3Ni3Ir2", "space_group": "Immm", "property": "Bader charges", "method": {"name": "r²SCAN, with Bader's analysis of the density", "program": "our DFT code", "known_error": "In our tests on over 100 crystals, our DFT code's and VASP's mean charges of an element differed by 0.01 e in the median, and by about 0.3 e at most, in perchlorates, where our DFT code's match a calculation with all the electrons."}, "notes": ["Sites are numbered by element in the order of the structure's list, and are given only where an element's atoms differ by 0.05 e or more.", "A Bader charge is not an oxidation state: in a salt it's usually smaller, and in an alloy it also counts how the atoms share the space.", "Our own script averages the atoms' charges, and gives any maximum of the density on a bond between two like atoms of a non-metal or metalloid to those atoms.", "Electrons between the atoms, as in an electride, count as an atom's unless the density has a maximum there.", "The values leave out spin–orbit coupling.", "The remaining notes are on the crystal's structure and ground state.", "r²SCAN puts the magnetic metals Cr, Fe and Co too low in energy beside many of their compounds, so one that has been made can seem unstable, most of all where that element is among its competing phases.", "r²SCAN can give a metal moments that are too large, or that the real one lacks, and can choose the wrong order."], "values": {"mean_charges_e": {"Fe": 0.47, "Ni": -0.13, "Ir": -0.51}, "charges_of_unlike_sites_e": {"Fe1": 0.32, "Fe2": 0.54, "Ni1": -0.27, "Ni2": -0.06}, "mean_basin_volumes_Å3": {"Fe": 10.5, "Ni": 11.4, "Ir": 15.8}}, "structure": {"cell": {"a": 3.739, "b": 3.721, "c": 13.944}, "sites": [["Fe", "2a", 0, 0, 0], ["Fe", "4j", 0.5, 0, 0.1215], ["Ni", "2c", 0.5, 0.5, 0], ["Ni", "4j", 0.5, 0, 0.3798], ["Ir", "4i", 0, 0, 0.2501]], "relaxed_in": "r²SCAN", "starting_structure": "a calculated one from the Alexandria database"}, "ground_state": {"method": "r²SCAN", "program": "our DFT code", "energy_above_hull_meV_per_atom": 106, "magnetic_order": "antiferromagnetic"}, "run_times": {"this_property": ["Our DFT code, r²SCAN single point with Bader charges (16 atoms, 462 k-points, spin-polarised): 52 s on 16 vCPUs (AMD EPYC)."]}}